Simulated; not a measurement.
{"formula": "Ba3Pd4Si4", "space_group": "Immm", "property": "Bader charges", "method": {"name": "r²SCAN, with Bader's analysis of the density", "program": "our DFT code", "known_error": "In our tests on over 100 crystals, our DFT code's and VASP's mean charges of an element differed by 0.01 e in the median, and by about 0.3 e at most, in perchlorates, where our DFT code's match a calculation with all the electrons."}, "notes": ["Sites are numbered by element in the order of the structure's list, and are given only where an element's atoms differ by 0.05 e or more.", "A Bader charge is not an oxidation state: in a salt it's usually smaller, and in an alloy it also counts how the atoms share the space.", "Our own script averages the atoms' charges, and gives any maximum of the density on a bond between two like atoms of a non-metal or metalloid to those atoms.", "Electrons between the atoms, as in an electride, count as an atom's unless the density has a maximum there."], "values": {"mean_charges_e": {"Ba": 1.26, "Pd": -0.79, "Si": -0.16}, "charges_of_unlike_sites_e": {"Pd1": -0.74, "Pd2": -0.84, "Si1": -0.51, "Si2": 0.2}, "mean_basin_volumes_Å3": {"Ba": 25.3, "Pd": 23.4, "Si": 20.5}}, "structure": {"cell": {"a": 4.379, "b": 4.651, "c": 24.684}, "sites": [["Ba", "2a", 0, 0, 0], ["Ba", "4j", 0.5, 0, 0.1456], ["Pd", "4i", 0, 0, 0.2479], ["Pd", "4j", 0.5, 0, 0.398], ["Si", "4i", 0, 0, 0.4525], ["Si", "4j", 0.5, 0, 0.2942]], "relaxed_in": "r²SCAN", "starting_structure": "a calculated one from the Alexandria database"}, "ground_state": {"method": "r²SCAN", "program": "our DFT code", "energy_above_hull_meV_per_atom": 107, "magnetic_order": "none"}, "run_times": {"this_property": ["Our DFT code, r²SCAN single point with Bader charges (11 atoms, 432 k-points): 15 s on 16 vCPUs (Intel Xeon)."]}}